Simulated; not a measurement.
{"title": "Diffusion of Ag through Ti₂AlC, by Al vacancies", "series": ["Ag in conducting carbides, on a metal's site", "Guests in Ti₂AlC, on the Al site"], "method": "Plane-wave PAW DFT in our DFT code, in a neutral periodic cell of the ideal crystal, of fixed size, at 0 K, with no zero-point energy or spin–orbit coupling. The learned potential PET-OMat-S 1.0 proposed starting structures, and gives none of the values. r²SCAN relaxed them with quicker settings: a 2×2×2 k-mesh, a smearing of 0.2 eV, coarser grids, larger cores for a host's late metals, and plane waves that fade out around 390 eV. r²SCAN's energies are single points at those structures, on a 6×6×5 mesh (interpolated from a coarser one) with that cutoff at 450 eV and a search for lower electronic and magnetic states, and are extrapolated from a smearing of 0.1 eV to none. PBEsol, RPBE and optB86b-vdW gave single points on the coarse mesh, with spin only where r²SCAN has moments and with those structures stretched to each one's own lattice, and take r²SCAN's correction for the mesh. HSE06 did likewise at r²SCAN's lattice, for r²SCAN's lowest form and highest saddle alone, though a hybrid on so coarse a mesh is unreliable in a conductor.", "search": "The potential found 9 forms and tried 37 paths between them. r²SCAN then made 5 relaxations, screened the saddles that could matter by single points, and made 4 climbing-image elastic bands, from bent starts. No saddle's vibrations were calculated. The search allows one vacancy, within 6.1 Å of the guest, and at most one host atom on a wrong site, so it leaves out clusters of vacancies. This is diffusion through the perfect lattice, while in a real film grain boundaries are often much faster.", "definitions": "The migration barrier is the highest saddle of the lowest path found on which the guest can travel without end, over the defect's lowest form. The pair has to travel as a whole, so the vacancy must also get round the guest, or leave it and come back. A binding energy is positive where the two attract. The activation energies are the highest saddle over the lone guest on its site, with and without the cost of making the vacancy, and hold at low temperature while few guests are paired. But where a vacancy costs less than the binding energy, most guests on these sites are paired in equilibrium, so the one with equilibrium vacancies counts from the pair, and equals the migration barrier. Clusters aren't allowed for. A guest that prefers another sort of site has to pay that difference too. A removed host atom joins its own pure element (hexagonal close-packed Ti; face-centred cubic Al; diamond), so energies for different sites aren't for one equilibrium. A relaxation volume is by how much the defect would swell the crystal at a fixed shape (which the bulk modulus also assumes), and directions are on the conventional cell's three axes.", "known_errors": "Against measurements, the main method's activation energies with equilibrium vacancies, taken at a pure element's chemical potential or midway between the two and not at these records' narrower limits, were 51% off on average (2.25 eV, and at worst 101% too high, for Mo in MoSi₂) for 10 cases in TiC, ZrC, NbC, NiAl, MoSi₂, TiSi₂, CoSi₂ and TiN, and 9 were too high. That misses our mark for the values. The other functionals erred alike. The cell's size and the search's limits explain a part. The rest, which wasn't tested, is probably that real samples are off stoichiometry, and diffuse by clusters of defects or along boundaries. So diffusion in a real film may be many decades faster. The barrier wasn't checked apart from the other terms. In tests, a final mesh 1.6 times as dense moved 9 barriers by 0.01 eV on average (0.4% of their size, and 0.03 eV at most), and 21 vacancies' formation energies by 0.03 eV on average (1.4% of their size, and 0.13 eV at most). Cells of twice the size moved 14 barriers by 0.09 eV on average (3.0% of their size, and 0.39 eV at most), and 12 vacancies' formation energies by 0.07 eV on average (2.3% of their size, and 0.29 eV at most). VASP in our DFT code's place moved 7 barriers by 0.01 eV on average (0.3% of their size, and 0.02 eV at most), and 4 vacancies' formation energies by 0.01 eV on average (0.3% of their size, and 0.02 eV at most). The search can miss a lower path or form. Of 53 routes that a test searched again, twice as hard and with other potentials, 4 ended with a saddle or a resting form over 0.1 eV lower, and 2 with one that much higher, by up to 23% of the barrier. Binding energies are less sure in proportion. The denser mesh moved 7 of them by 0.03 eV on average (9% of their size, and 0.06 eV at most), and the larger cells moved 10 by 0.04 eV (10%, and 0.14 eV at most).", "host": {"name": "Ti₂AlC", "structure": "layered MAX phase", "space_group": "P6_3/mmc (194)", "r²SCAN lattice constants, Å": [3.055, 3.055, 13.717], "r²SCAN bulk modulus, GPa": 147, "supercell": "128 sites, at least 12.22 Å from their images", "formation energy, eV per atom": {"r²SCAN": -0.83, "PBEsol": -0.77, "RPBE": -0.74, "optB86b-vdW": -0.77}, "r²SCAN mean Bader charges, e": {"Ti": 1.45, "Al": -0.82, "C": -2.07}}, "values": {"migration barrier, eV": {"r²SCAN": 0.88, "PBEsol": 0.89, "RPBE": 0.83, "optB86b-vdW": 0.83, "HSE06": 0.91}, "vacancy's formation energy, eV": {"against pure Al": {"r²SCAN": 3.05, "PBEsol": 3.01, "RPBE": 2.76, "optB86b-vdW": 3.0}}, "activation energy with equilibrium vacancies, eV": {"against pure Al": {"r²SCAN": 3.79, "PBEsol": 3.76, "RPBE": 3.45, "optB86b-vdW": 3.7}}, "binding energy of the lowest pair, eV": {"r²SCAN": 0.14, "PBEsol": 0.15, "RPBE": 0.14, "optB86b-vdW": 0.13}, "activation energy at a fixed concentration of vacancies, eV": {"r²SCAN": 0.74, "PBEsol": 0.74, "RPBE": 0.68, "optB86b-vdW": 0.7}, "r²SCAN binding energy of a pair 5.29 Å apart, eV": 0.03, "the path's highest hop that moves the guest": {"in which": "the guest moves 3.16 Å", "its top over the lowest pair, eV": {"r²SCAN": 0.38, "PBEsol": 0.36, "RPBE": 0.33, "optB86b-vdW": 0.32}}, "directions": "That barrier is for travel within the (0 0 1) plane or any equivalent. No way in all three dimensions was established. A vacancy that goes further than 6.1 Å from the guest wasn't tried, and might open more directions at that barrier.", "agreement": "r²SCAN, PBEsol, RPBE and optB86b-vdW put the migration barrier from 0.83 to 0.89 eV, a spread of 7% of r²SCAN's value."}, "rates": {"about": "Each is log₁₀ of a rate in s⁻¹, as ν exp(−E/kT) with that functional's energy. ν is 3.8 THz, the frequency in a sine-shaped well of the limiting hop's r²SCAN height, length and mass. That leaves out the entropy and the number of equivalent hops, which can add two or more decades, and an error of 0.1 eV is 0.75 decades at 400 °C.", "one pair's passages over the highest saddle": {"100 °C": {"r²SCAN": 0.7, "PBEsol": 0.6, "RPBE": 1.4, "optB86b-vdW": 1.4}, "400 °C": {"r²SCAN": 6.0, "PBEsol": 5.9, "RPBE": 6.4, "optB86b-vdW": 6.4}, "800 °C": {"r²SCAN": 8.4, "PBEsol": 8.4, "RPBE": 8.7, "optB86b-vdW": 8.7}}}, "the lowest form, in r²SCAN": {"form": "The guest is on a site of Al, 0.06 Å from its centre. Empty site: Al (3.1 Å from the guest).", "guest's nearest atoms' distances, Å": {"Ti": [2.88, 2.88, 2.88, 2.89, 2.9, 2.9], "Al": [3.0, 3.01, 3.04, 3.07, 3.18]}, "guest's Bader charge, e": -1.37, "guest's Bader volume, Å³": 27.0, "guest's moment, μB": 0.0, "relaxation volume, Å³": 1.8, "atoms around the guest (x y z from it, Å)": "Ti -1.49 -0.91 -2.30; Ti -1.49 -0.91 2.30; Ti 0.05 1.73 2.30; Ti 0.05 1.74 -2.30; Ti 1.57 -0.86 -2.28; Ti 1.57 -0.86 2.28; Al -1.48 2.61 0.00; Al -3.01 -0.02 0.00; Al 1.58 2.60 0.00; Al -1.50 -2.67 0.00; Al 3.18 0.06 0.00"}, "the highest saddle, in r²SCAN": {"on a hop in which": "an atom of Al moves 3.28 Å", "that atom's nearest atoms' distances, Å": {"Al": [2.58], "Ti": [2.69, 2.7, 3.04, 3.04, 3.06, 3.06], "Ag": [2.91]}, "guest's nearest atoms' distances, Å": {"Ti": [2.87, 2.87, 2.94, 2.94, 2.95, 2.95], "Al": [2.91, 3.06, 3.08, 3.13, 3.14]}, "guest's moment, μB": 0.0, "relaxation volume, Å³": 3.6, "atoms around the guest (x y z from it, Å)": "Ti 1.39 -0.82 -2.37; Ti 1.39 -0.82 2.37; Al 2.50 -1.48 0.00; Ti -0.11 1.81 2.31; Ti -0.11 1.81 -2.31; Ti -1.64 -0.83 2.31; Ti -1.64 -0.83 -2.31; Al 1.39 2.72 0.00; Al -1.69 -2.58 0.00; Al -1.64 2.67 0.00; Al -3.14 0.06 0.00"}, "path": {"about": "Energies here are r²SCAN's with the quicker settings, over form A, which is the lowest with the final ones. These hops can be repeated without end, and each round advances the guest by 2.65 Å along [1 2 0] on average.", "forms": {"A": {"energy, eV": 0.0, "form": "The guest is on a site of Al, 0.06 Å from its centre. Empty site: Al (3.1 Å from the guest)."}}, "hops": [{"from": "A", "to": "A", "in which": "an atom of Al moves 3.28 Å", "top, eV": 0.88}, {"from": "A", "to": "A", "in which": "an atom of Al moves 3.1 Å", "top, eV": 0.68}, {"from": "A", "to": "A", "in which": "the guest moves 3.16 Å", "top, eV": 0.36}]}, "run_times": ["r²SCAN relaxation of the perfect supercell, in our DFT code (128 atoms): 74 s on 16 vCPUs (AMD EPYC).", "r²SCAN single points at the full cutoff, on the fine mesh with a search for lower electronic states, and on the coarse mesh, in our DFT code, 9 runs (127 to 128 atoms): 382 to 2,406 s each on 32 vCPUs (AMD EPYC, Intel Xeon).", "single points in PBEsol, RPBE, optB86b-vdW, in our DFT code, 4 runs (127 to 128 atoms): 131 to 7,396 s each on 8 vCPUs (AMD EPYC, Intel Xeon).", "relaxations of a reference crystal or molecule in each functional, in our DFT code, 10 runs (1 to 8 atoms): 5 to 40 s each on 8 vCPUs (AMD EPYC, Intel Xeon).", "a search for forms and paths with the learned potential PET-OMat-S 1.0, which only proposes structures (127 atoms): 346 s on 8 vCPUs (Intel Xeon).", "a stretch of the search for the lowest path, which is many r²SCAN relaxations and elastic bands, in our DFT code, 2 runs (127 atoms): 539 to 3,310 s each on 16 vCPUs (Intel Xeon).", "single points in HSE06, in our DFT code (127 atoms): 63 s on one H100.", "a search for single sites' forms with the learned potential PET-OMat-S 1.0, which only proposes structures, 2 runs (127 to 128 atoms): 58 to 171 s each on 4 vCPUs (AMD EPYC, Intel Xeon).", "r²SCAN relaxations of one site, in our DFT code, 2 runs (127 to 128 atoms): 98 to 110 s each on 8 vCPUs (AMD EPYC, Intel Xeon)."]}